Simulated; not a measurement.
{"formula": "YMgCuP2", "space_group": "P3m1", "property": "surface energy and band edges", "of": {"face": "(1 0 -1 1)", "terminations": ["Mg, with P at 0.59 Å beneath it as cut", "Cu, with P at 0.75 Å beneath it as cut"]}, "method": {"name": "r²SCAN on a slab", "program": "dft"}, "notes": ["The slab's two sides differ, so its energy and stress are their means, and any pair of numbers is in the order of the terminations.", "The slab is bare and stoichiometric. A learned potential (PET-OMat) chose its cut."], "caution": "Some of these results are doubtful; see the notes after them.", "structure": {"cell": {"a": 4.022, "c": 6.752}, "sites": [["Y", "1a", 0, 0, 0], ["Mg", "1b", "1/3", "2/3", 0.3996], ["Cu", "1c", "2/3", "1/3", 0.6759], ["P", "1b", "1/3", "2/3", 0.767], ["P", "1c", "2/3", "1/3", 0.2575]], "relaxed_in": "r²SCAN", "starting_structure": "a calculated one, made by putting other elements into a structure from the Materials Project or the Crystallography Open Database and relaxing it with the learned potential PET-OMat", "slab": {"atoms": 35, "thickness_A": 21.7, "surface_cell": {"a": 4.02, "b": 7.86, "gamma": 75.2}}}, "values": {"mean_surface_energy_J_per_m2": null, "ionisation_energy_eV": null, "electron_affinity_eV": null}, "ground_state": {"method": "r²SCAN", "program": "dft", "energy_above_hull_meV_per_atom": 0, "magnetic_order": "none"}, "notes_on_the_results": {"notes": ["As cut, the slab seems to have an electric field inside, from a polar cut or from charge that passes between its sides, and it wasn't relaxed. Another termination of this face needn't have one. Such a field tilts a slab's levels, and makes its energy depend on its thickness. So its figures are unreliable, and none is given as a value.", "The cut breaks 6.5 Y–P (2.80 to 2.90 Å), 3.3 Cu–P (2.40 Å) and 3.3 Mg–P (2.51 Å) bonds per nm², besides 6.5 Y–Cu (3.19 Å) and 3.3 Mg–Cu (2.98 Å) contacts, for the two new faces together.", "The remaining notes are on the crystal's structure and ground state.", "In r²SCAN, a gap as narrow as this crystal's is often half the real one, or less."], "on_the_method": {"known_error": "None applies, since it gives no value."}}, "run_times": {"this_property": ["The learned potential PET-OMat, first guess at the structure, which DFT may not use (5 atoms): 9 s on 4 vCPUs (AMD EPYC).", "The learned potential PET-OMat, screening and relaxations of candidate slabs, 5 runs (at most 128 atoms): from 29 s (1 face) to 3.3 min (12 faces) on 16 vCPUs, summing to 6.8 min.", "r²SCAN single point, 14 runs: from 10 s (15 atoms, 196 k-points, cell with vacuum) to 5.0 min (100 atoms, 28 k-points, cell with vacuum) on 16 vCPUs (AMD EPYC), summing to 18 min.", "r²SCAN single point, 11 runs: from 7 s (5 atoms, 245 k-points) to 99 s (5 atoms, 2,058 k-points) on 4 vCPUs (AMD EPYC), summing to 6.2 min.", "r²SCAN relaxation in a fixed cell, 2 runs (18 k-points, cell with vacuum): 20 s (30 atoms, 4 steps) and 49 s (45 atoms, 5 steps) on 16 vCPUs (AMD EPYC).", "r²SCAN single point with band energies (45 atoms, 21 k-points, bands at 21 k-points, cell with vacuum): 60 s on 16 vCPUs (AMD EPYC).", "r²SCAN single point with band energies, 2 runs (5 atoms, bands at 1 k-point): 6 s (243 k-points) and 7 s (196 k-points) on 4 vCPUs (AMD EPYC).", "HSE06 single point with band energies (5 atoms, 196 k-points, bands at 2 k-points): 18 s on 16 vCPUs (AMD EPYC).", "HSE06 single point (30 atoms, 8 k-points, cell with vacuum): 86 s on 16 vCPUs (AMD EPYC).", "Together these used 8.0 vCPU-hours.", "These runs were for 6 cuts of its faces together."]}}